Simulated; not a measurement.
{"formula": "Ba2Bi", "space_group": "P4/nmm", "property": "electric field gradients and quadrupole couplings", "method": {"name": "r²SCAN+rVV10", "program": "dft", "known_error": "In our tests on 74 crystals, none a known magnet or with a U, 83 quadrupole couplings lay typically 10% from the measured ones, but small ones can be far off, and in four salts with nearly degenerate d orbitals Fe's Mössbauer splittings were mostly 1.6 to 3 times too large."}, "notes": ["The gradients are for atoms at rest. Vzz is the tensor's principal value of largest size. A coupling is the size of eQVzz/h, for the isotope's tabulated quadrupole moment Q (Stone, IAEA, INDC(NDS)-0833, 2021, and for Bi arXiv:2503.19488). A site's number counts its element's sites in the structure's order. The gradients are calculated with harder PAW data than usual, which can change the gradients at elements other than Bi by about a tenth.", "Spin–orbit coupling is left out, which can move the gradients at and beside Bi. In our tests it moved some heavy elements' by next to nothing, and Bi's in Bi₂Se₃ by over half.", "The gradients are those of the magnetic state, whose order, uneven filling of the orbitals or slight distortion can give a site a gradient or an asymmetry that the structure's symmetry forbids. Where it makes a site's atoms differ, the largest is given. An NQR line leaves out the hyperfine field of that order, which would split it.", "The remaining notes are on the crystal's structure and ground state.", "Without spin–orbit coupling, the gap in r²SCAN+rVV10 of a compound of Pb, Bi or Po can be far wider than the real one, as it is in PbTe and Bi₂Te₃.", "r²SCAN+rVV10 can choose the wrong magnetic order, or give one to a crystal that really has none."], "values": {"sites": {"Ba1": {"Vzz_1e21_V_per_m2": -11.7, "asymmetry": 0.0, "isotope": "137Ba", "quadrupole_coupling_size_MHz": 66.6, "highest_NQR_line_MHz": 33.3}, "Ba2": {"Vzz_1e21_V_per_m2": -0.33, "asymmetry": 0.0, "isotope": "137Ba", "quadrupole_coupling_size_MHz": 1.9, "highest_NQR_line_MHz": 0.948}, "Bi": {"Vzz_1e21_V_per_m2": 1.18, "asymmetry": 0.0, "Vzz_axis": "along c (towards a neighbouring Ba)", "isotope": "209Bi", "quadrupole_coupling_size_MHz": 12.0, "highest_NQR_line_MHz": 2.0}}}, "structure": {"origin_choice": 2, "cell": {"a": 5.223, "c": 9.717}, "sites": [["Ba", "2a", 0.75, 0.25, 0], ["Ba", "2c", 0.25, 0.25, 0.3588], ["Bi", "2c", 0.25, 0.25, 0.7295]], "relaxed_in": "r²SCAN+rVV10", "starting_structure": "a calculated one from the Alexandria database"}, "ground_state": {"method": "r²SCAN+rVV10", "program": "dft", "energy_above_hull_meV_per_atom": 25, "magnetic_order": "antiferromagnetic"}, "notes_on_the_results": {"notes": ["By Löwdin's projections, Bi's p orbital along the axis of Vzz holds 1.29 electrons, and the two across it 1.32 each on average. These counts move charge from anions to cations, so they compare only between sites with like neighbours, and to about 0.03 electron. In our tests an imbalance of under 0.2 electron followed the gradient poorly."]}, "run_times": {"this_property": ["r²SCAN+rVV10 single point with electric field gradients (12 atoms, 196 k-points, spin-polarised, 800 eV cutoff): 1.8 min on 16 vCPUs (Intel Xeon).", "r²SCAN+rVV10 single point (12 atoms, 196 k-points, spin-polarised): 51 s on 16 vCPUs (Intel Xeon).", "Together these used 42 vCPU-minutes."]}}